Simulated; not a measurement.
{"step": "CH3CH2OH* + O* → CH3CH2O* + OH*", "face": "Mo(110)", "about": "Part of a network of reactions for the thermal atomic layer deposition of Mo on itself. The slab was cut from the crystal at rev-vdW-DF2's lattice (a = 3.149 Å), and is 6.7 Å thick, with its lowest 50% of atoms held. In rev-vdW-DF2's tests of this slab with Cl, CO and an adatom, a finer k-mesh than the energies' moved an energy of adsorption by up to 0.03 eV (1.5%), a wider cell (where the site was the same) by 0.02 eV (0.8%), and more held layers by 0.02 eV (0.9%), where the percentages are of those energies' mean size. ", "method": "Plane-wave PAW DFT in our DFT code. rev-vdW-DF2 made the structures and vibrations, from starts that learned potentials proposed, and r²SCAN+rVV10, optB88-vdW and RPBE are single points on those structures. optB88-vdW is close kin to rev-vdW-DF2, so their agreement shows little, and RPBE has no dispersion, so it binds large fragments too weakly. A star marks what is adsorbed. Each fragment is alone in its cell on a clean face, where a film that grows is crowded and rough. Energies are electronic, with no zero-point energy unless they say so. The slab is Mo64, with its lowest 32 atoms held, in a cell of 1.12 nm² by 25 Å, with a dipole correction. Its k-mesh is 2×2 shifted for structures and 3×3 for energies, which are extrapolated from a Gaussian smearing of 0.2 eV. Each energy had a search for lower electronic states. rev-vdW-DF2's also tested for a magnet, and the other methods have spin only where it found one. Wavenumbers are with the slab held still, so by the reduced mass the stretch of a bond to one of its atoms is too low, by up to about half where that atom is much the lighter. Reactants and products are each at their lowest found, and apart, from runs that aren't among those timed here. Atoms count as bonded within 1.22 times the sum of their covalent radii plus 0.1 Å, and hollows of different stacking aren't told apart.", "search": "The learned potential PET-MAD began 18 scans and 40 guesses with the bonds half made, and refined the lowest, which it also tried at 24 other places. Another learned potential climbed from 32 copies of the lowest tops. DFT tried 4 of the lowest paths, and a lower one may exist. Moves between sites and conformers are taken to be faster than the step. One calculator jumped between all these structures, which is the likely cause of any warning on its trajectory's energy.", "known_errors": ["Against 15 barriers of small molecules on Ru, Rh, Ir and NiAl, derived from measurements (three are those of functionals that match molecular beams, one of them RPBE), the mean absolute error was 0.41 eV (46% of the mean size) in rev-vdW-DF2, 0.50 (55%) in r²SCAN+rVV10, 0.35 (39%) in optB88-vdW and 0.16 (18%) in RPBE. On average rev-vdW-DF2 put the 7 from the gas 0.56 eV (77%) too low, the 5 splittings on the surface 0.29 eV (31%) too low and the 3 recombinations 0.28 eV (22%) too high. In rev-vdW-DF2, 29 differences between them of over 0.2 eV (0.87 on average) were 58% off, and 86% had the right sign. So rev-vdW-DF2 missed our pass mark (0.2 eV and 25%, with differences under 50% off and 85% right in sign). RPBE met it. Trends between faces are barely tested. No measured case had a halogen, a precursor or a large ligand, or was on Mo or a silicide.", "A random 162 steps were searched again on PET-MAD alone, about three times as hard and from another seed. In rev-vdW-DF2 its top was over 0.1 eV lower (about 14% of a typical barrier) in 24, and that much higher in 11. Only 10 of the lower ones were converged saddles that lead to the products, and those were at most 0.5 eV lower.", "As a test of the program alone, VASP made r²SCAN+rVV10 single points on the same structures for 1099 steps of smaller fragments without spin. Its barriers differed from our DFT code's by a mean 0.004 eV (0.6% of their mean size), and by at most 0.03."], "outcome": "The top is a saddle that was converged on DFT's forces, with a negative curvature along its mode. DFT relaxations from its two sides gave the structures before and after it. Those could stop at 0.05 eV/Å, so either may be a shelf and no true minimum.", "top_above_the_reactants_eV": {"rev-vdW-DF2": 0.15, "r²SCAN+rVV10": 0.14, "optB88-vdW": 0.16, "RPBE": 0.28, "range": "0.14 eV, 77% of their mean size (0.02 eV without RPBE)"}, "reaction_energy_eV": {"rev-vdW-DF2": -0.49, "r²SCAN+rVV10": -0.55, "optB88-vdW": -0.51, "RPBE": -0.3, "range": "0.25 eV, 54% of their mean size (0.06 eV without RPBE)", "signs": "agree"}, "rates": {"about": "By transition-state theory, at kT/h over the highest in free energy of the top and the two sides, with no tunnelling, diffusion or count of equivalent paths. Where two fragments meet, a constant is per site, and is to be multiplied by both coverages. The adsorbate's atoms vibrate harmonically on a rigid slab, with imaginary modes and those under 50 cm⁻¹ raised to that, which understates the entropy of what is loosely bound.", "°C": [200, 300, 400], "forward": {"rev-vdW-DF2_zero_point_change_to_the_top_eV": -0.12, "rev-vdW-DF2_prefactor_over_the_top_at_300_°C_per_s": "3.3e+12", "log10_rate_constant_per_s": {"rev-vdW-DF2": [12.2, 12.2, 12.3], "r²SCAN+rVV10": [12.2, 12.3, 12.3], "optB88-vdW": [12.1, 12.2, 12.2], "RPBE": [10.7, 11.1, 11.3], "range": [1.5, 1.2, 1.0], "range_without_RPBE": [0.1, 0.1, 0.1]}}, "backward": {"rev-vdW-DF2_zero_point_change_to_the_top_eV": -0.11, "rev-vdW-DF2_prefactor_over_the_top_at_300_°C_per_s": "6.7e+12", "log10_rate_constant_per_s": {"rev-vdW-DF2": [7.2, 8.2, 8.9], "r²SCAN+rVV10": [6.6, 7.7, 8.5], "optB88-vdW": [6.9, 7.9, 8.7], "RPBE": [7.8, 8.7, 9.3], "range": [1.2, 1.0, 0.8], "range_without_RPBE": [0.6, 0.5, 0.4]}}}, "in_rev-vdW-DF2": {"apart": {"CH3CH2OH*": "O to 2 Mo", "O*": "O to 3 Mo", "CH3CH2O*": "O to 3 Mo", "OH*": "O to 3 Mo"}, "along_the_path": {"before": {"eV_against_the_top_on_the_structures_mesh": -0.15, "parting_O8–H9_Å": 1.0, "forming_H9–O10_Å": 1.75, "bonded": "O to 2 Mo; O to 3 Mo"}, "top": {"eV_against_the_top_on_the_structures_mesh": 0.0, "parting_O8–H9_Å": 1.23, "forming_H9–O10_Å": 1.19, "bonded": "O to 2 Mo; O to 3 Mo"}, "after": {"eV_against_the_top_on_the_structures_mesh": -0.26, "parting_O8–H9_Å": 1.84, "forming_H9–O10_Å": 0.99, "bonded": "O to 2 Mo (×2)"}}, "at_the_top": {"bonds_to_the_slab_Å": {"O8–Mo(s)": [2.21, 2.31], "O10–Mo(s)": [2.08, 2.1, 2.27]}, "own_bonds_Å": {"C1–C5": 1.51, "C5–O8": 1.45, "O8–H9": 1.23, "H9–O10": 1.19}, "bader_charge_e": -1.19, "bader_charges_e": {"C1": 0.02, "C5": 0.45, "O8": -1.14, "O10": -1.18}, "work_function_eV": {"clean": 4.84, "with_it": 4.19}, "d_band_centre_of_the_bonded_atoms_when_clean_eV": -0.21, "largest_move_of_a_slab_atom_Å": 0.18, "wavenumbers_cm-1": "839i 53 65 104 176 208 250 292 300 408 488 627 782 872 1010 1076 1125 1176 1247 1331 1360 1430 1434 1453 1554 2873 2932 2962 3004 3018", "structure_Å": "C1 0.00 0.00 3.83; H2 0.02 -0.68 4.70; H3 -0.12 1.03 4.20; H4 -0.88 -0.26 3.22; C5 1.27 -0.16 3.03; H6 2.17 0.10 3.62; H7 1.40 -1.19 2.65; O8 1.26 0.72 1.87; H9 0.73 1.83 1.95; O10 0.19 2.70 1.35; Mo(s) -0.23 0.85 0.11; Mo(s) 2.59 0.74 0.11; Mo(s) -1.22 3.50 0.04; Mo(s) 1.63 3.46 0.02"}}, "run_times": ["a search for a fragment's poses with the learned potential PET-MAD (73 atoms): 307 s on 16 vCPUs (AMD EPYC).", "a search for a step's saddles with the learned potential PET-MAD (74 atoms): 1,062 s on 16 vCPUs (AMD EPYC).", "rev-vdW-DF2 search for a saddle and its ends in our DFT code, with the learned potential PET-MAD choosing the steps, 2 runs (74 atoms): 358 to 1,506 s each on 16 vCPUs (AMD EPYC).", "rev-vdW-DF2 relaxation of a slab in our DFT code (64 atoms): 29 s on 16 vCPUs (AMD EPYC).", "rev-vdW-DF2 single point on a slab in our DFT code, with a search for lower electronic states, 3 runs (64 to 74 atoms): 20 to 431 s each on 16 vCPUs (AMD EPYC).", "r²SCAN+rVV10 single point on a slab in our DFT code, with a search for lower electronic states, 2 runs (64 to 74 atoms): 166 to 206 s each on 16 vCPUs (AMD EPYC).", "optB88-vdW single point on a slab in our DFT code, with a search for lower electronic states, 2 runs (64 to 74 atoms): 41 to 92 s each on 16 vCPUs (AMD EPYC).", "RPBE single point on a slab in our DFT code, with a search for lower electronic states, 2 runs (64 to 74 atoms): 45 to 68 s each on 16 vCPUs (AMD EPYC).", "searches for saddles and their ends with a learned potential, and not DFT (74 atoms): 10 s on one shared H100.", "rev-vdW-DF2 force constants of an adsorbate by finite differences in our DFT code, 2 runs (74 atoms): 579 to 597 s each on 16 vCPUs (AMD EPYC)."]}